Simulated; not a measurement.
{"formula": "MnPd15Sn4", "space_group": "P4/mmm", "property": "electric field gradients and quadrupole couplings", "method": {"name": "r²SCAN", "program": "our DFT code", "known_error": "In our tests on 74 crystals, none a known magnet or with a U, 83 quadrupole couplings lay typically 10% from the measured ones, but small ones can be far off, and in four salts with nearly degenerate d orbitals Fe's Mössbauer splittings were mostly 1.6 to 3 times too large."}, "notes": ["The gradients are for atoms at rest. Vzz is the tensor's principal value of largest size. A coupling is the size of eQVzz/h, for the isotope's tabulated quadrupole moment Q (Stone, IAEA, INDC(NDS)-0833, 2021). A site's number counts its element's sites in the structure's order.", "Spin–orbit coupling is left out, which can move the gradients at and beside Sn. In our tests it moved some heavy elements' by next to nothing, and Bi's in Bi₂Se₃ by over half.", "The gradients are those of the magnetic state, whose order, uneven filling of the orbitals or slight distortion can give a site a gradient or an asymmetry that the structure's symmetry forbids. Where it makes a site's atoms differ, the largest is given. An NQR line leaves out the hyperfine field of that order, which would split it.", "The remaining notes are on the crystal's structure and ground state.", "r²SCAN can give a metal moments that are too large, or that the real one lacks, and can choose the wrong order."], "caution": "Some of these results are doubtful; see the notes after them.", "values": {"sites": {"Mn": {"Vzz_1e21_V_per_m2": -0.01}, "Pd1": {"Vzz_1e21_V_per_m2": -2.74, "asymmetry": 0.0, "isotope": "105Pd", "quadrupole_coupling_size_MHz": 43.7, "highest_NQR_line_MHz": 13.1}, "Pd2": {"Vzz_1e21_V_per_m2": -8.28, "asymmetry": 0.01, "isotope": "105Pd", "quadrupole_coupling_size_MHz": 132, "highest_NQR_line_MHz": 39.6}, "Pd3": {"Vzz_1e21_V_per_m2": -6.95, "asymmetry": 0.0, "isotope": "105Pd", "quadrupole_coupling_size_MHz": 111, "highest_NQR_line_MHz": 33.3}, "Pd4": {"Vzz_1e21_V_per_m2": -7.97, "asymmetry": 0.0, "isotope": "105Pd", "quadrupole_coupling_size_MHz": 127, "highest_NQR_line_MHz": 38.2}, "Pd5": {"Vzz_1e21_V_per_m2": -5.19, "asymmetry": 0.21, "isotope": "105Pd", "quadrupole_coupling_size_MHz": 82.9, "highest_NQR_line_MHz": 24.6}, "Pd6": {"Vzz_1e21_V_per_m2": -8.32, "asymmetry": 0.06, "isotope": "105Pd", "quadrupole_coupling_size_MHz": 133, "highest_NQR_line_MHz": 39.8}, "Sn1": {"Vzz_1e21_V_per_m2": -0.71, "asymmetry": 0.0}, "Sn2": {"Vzz_1e21_V_per_m2": null}}}, "structure": {"cell": {"a": 3.994, "c": 19.81}, "sites": [["Mn", "1a", 0, 0, 0], ["Pd", "1c", 0.5, 0.5, 0], ["Pd", "2e", 0, 0.5, 0.5], ["Pd", "2h", 0.5, 0.5, 0.1975], ["Pd", "2h", 0.5, 0.5, 0.3989], ["Pd", "4i", 0, 0.5, 0.0964], ["Pd", "4i", 0, 0.5, 0.2976], ["Sn", "2g", 0, 0, 0.1956], ["Sn", "2g", 0, 0, 0.3986]], "relaxed_in": "r²SCAN", "starting_structure": "a calculated one from the Alexandria database"}, "ground_state": {"method": "r²SCAN", "program": "our DFT code", "energy_above_hull_meV_per_atom": 9, "magnetic_order": "ferromagnetic", "kind_of_order_is_decided_in_this_method": false}, "notes_on_the_results": {"notes": ["In 10²¹ V/m², Vzz comes out as −0.07 (asymmetry 0.00) at Sn2. That isn't given as a value, since it changes much with the k-points.", "At Mn, a coarser mesh of k-points changes the gradient by 152%.", "By Löwdin's projections, Mn's d orbitals hold 5.41 electrons, and dxy + dx²−y² − (dxz + dyz)/2 − dz² is −0.01, with z along the axis of Vzz. These counts move charge from anions to cations, so they compare only between sites with like neighbours, and to about 0.03 electron. A positive imbalance makes Vzz more positive, but uneven p orbitals, which aren't counted, often outweigh it.", "The gradient at Pd1, Pd2, Pd3, Pd4, Pd5 and Pd6 is what is left of large parts that cancel. In our repeats of gradients over 0.3 × 10²¹ V/m² that passed our other checks, our DFT code's and VASP's sizes differed by over a quarter at 3 of 36 sites of Pd and 12 of 55 of Pt.", "At Pd1, Pd2, Pd3, Pd4, Pd5, Pd6 and Sn1, a coarser mesh of k-points may change the gradient by up to a quarter, or by 0.04 × 10²¹ V/m² where it is small.", "At Mn the asymmetry comes out as 0.00, with Vzz along c, and 55Mn's coupling and highest NQR line as 0.091 and 0.027 MHz. Only Vzz is given as a value, and it shows only that the gradient is near zero, since in a metal so small a one may be mostly the k-mesh's noise.", "The remaining notes are on the crystal's structure and ground state.", "The magnetic order is undecided, since the lowest states are too close to rank with confidence."]}, "run_times": {"this_property": ["Our DFT code, r²SCAN single point with electric field gradients, 2 runs (20 atoms, spin-polarised): 42 s (324 k-points) and 2.6 min (576 k-points) on 16 vCPUs.", "Our DFT code, r²SCAN single point (20 atoms, 676 k-points, spin-polarised): 81 s on 16 vCPUs (AMD EPYC).", "Together these used 74 vCPU-minutes."]}}